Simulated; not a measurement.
{"material": "amorphous N₄₀Si₃₆W₂₄", "nominal_atomic_percent": {"N": 40.0, "Si": 36.0, "W": 24.0}, "how_its_cells_were_made": "The learned potential PET-MAD-S 1.6 cooled 6 melts of about 100 atoms (starting temperature 3100 to 3300 K) at 68 to 73 K/ps, with its pressure corrected to DFT's, to 45% of their starting temperature, and then to 300 K in a few ps. VASP, in r²SCAN at one k-point, without spin, then relaxed each glass's atoms and volume at 0 K. Springs keep nitrogen atoms from pairing while a cell is hot, so a real melt might lose that nitrogen as gas. So fast a quench leaves more disorder than a real glass has, and the composition may really crystallise or unmix. A quench can leave far fewer Si–N bonds than a sputtered film has.", "caution": "Some of these results are doubtful; see the notes after them.", "cell": "Number 2 of 6. One cell's values scatter about the glass's.", "atoms_in_the_cell": {"N": 40, "Si": 36, "W": 24}, "structure": {"method": "A learned potential's quench, relaxed in r²SCAN by VASP.", "cubic_cell_side_angstrom": 10.771, "positions_angstrom": {"N": [[10.72, 2.32, 6.99], [7.61, 0.38, 0.1], [8.98, 8.12, 7.57], [5.53, 3.09, 3.17], [5.87, 5.87, 4.2], [1.78, 9.4, 5.66], [9.56, 1.26, 9.01], [8.28, 6.99, 3.1], [10.06, 9.73, 10.21], [6.07, 6.02, 10.54], [7.46, 4.59, 2.04], [5.64, 10.73, 7.18], [7.98, 9.56, 2.03], [10.42, 7.84, 2.0], [10.27, 4.95, 2.24], [10.48, 0.2, 1.63], [5.27, 0.19, 1.92], [8.43, 7.5, 0.09], [0.79, 2.69, 2.17], [9.31, 2.78, 4.76], [9.99, 8.96, 4.58], [3.49, 9.67, 9.52], [1.09, 2.78, 9.93], [8.25, 1.58, 2.51], [8.08, 5.1, 8.63], [6.91, 3.63, 5.48], [10.54, 4.64, 8.0], [1.33, 0.26, 8.43], [6.16, 8.23, 8.82], [9.97, 10.43, 6.69], [6.87, 0.93, 4.83], [7.11, 2.29, 8.18], [4.61, 2.1, 5.74], [4.51, 5.37, 1.88], [1.08, 8.27, 8.53], [5.84, 8.72, 0.42], [6.7, 6.35, 6.78], [0.5, 0.9, 4.46], [6.42, 8.57, 5.61], [4.15, 7.96, 7.1]], "Si": [[6.72, 10.3, 5.92], [8.77, 0.26, 1.57], [3.61, 6.48, 8.05], [2.93, 2.1, 5.56], [2.93, 8.14, 1.62], [2.6, 10.54, 0.01], [4.3, 5.58, 5.06], [10.65, 0.82, 7.73], [5.87, 7.85, 7.18], [4.14, 4.41, 7.18], [9.9, 10.63, 4.94], [0.93, 0.99, 2.58], [6.93, 6.93, 5.11], [6.84, 7.55, 10.32], [2.76, 1.17, 7.88], [6.53, 10.06, 1.14], [8.73, 5.28, 3.0], [5.86, 4.79, 2.83], [4.74, 8.57, 9.84], [8.43, 9.78, 7.4], [3.14, 4.28, 1.62], [3.74, 8.54, 3.74], [0.19, 2.65, 5.29], [8.71, 8.01, 1.72], [0.92, 4.21, 3.07], [10.5, 5.46, 9.73], [2.15, 0.07, 4.63], [8.04, 2.93, 1.43], [8.67, 10.63, 9.57], [8.42, 1.38, 4.2], [5.9, 2.41, 4.73], [9.29, 7.37, 4.52], [4.19, 2.86, 9.87], [0.32, 6.16, 5.27], [4.36, 5.85, 0.09], [8.5, 4.29, 5.16]], "W": [[2.68, 7.43, 5.66], [2.66, 6.11, 3.18], [10.13, 7.8, 9.27], [1.03, 8.37, 3.51], [5.27, 1.67, 7.61], [0.15, 8.39, 6.55], [6.81, 4.22, 7.34], [3.21, 10.55, 2.4], [2.24, 4.58, 10.1], [6.59, 2.52, 10.17], [1.15, 6.17, 7.79], [8.92, 6.1, 7.03], [9.09, 3.25, 8.38], [0.38, 0.84, 10.4], [0.75, 9.19, 0.94], [1.66, 3.42, 7.65], [10.43, 3.59, 0.49], [2.54, 9.27, 7.68], [7.6, 4.7, 10.48], [4.97, 2.02, 1.56], [0.89, 6.33, 1.34], [2.38, 2.17, 0.74], [2.48, 7.51, 10.03], [2.02, 4.41, 5.25]]}}, "density": {"method": "The volume that VASP's r²SCAN gave after the learned potential's quench.", "known_error": "Against 31 measured amorphous metals it was 3% high on average, and its root-mean-square error in a change was 9%.", "g_per_cm3": 7.95}, "resistivity": {"method": "Calculated by the Kubo–Greenwood formula, in r²SCAN without spin, by our plane-wave PAW DFT code, at 500 eV on a shifted 3×3×3 mesh. The formula's delta function is broadened to a half-width of 0.1 eV at 1/e of its height. The conductivity is averaged over the axes. The structure is VASP's relaxed one, with no thermal motion, so the temperature enters only by the Fermi function. Spin–orbit coupling, localisation beyond the cell, and a real sample's impurities, voids and surfaces are left out.", "known_error": "Our check covered only alloys that are at least half metal, which this isn't. One paper's six films of Ta, W or Mo, with over half Si and N, came out at 0.4 to 1.1 of their measured values.", "cautions": ["Some of these results are doubtful; see the notes after them."], "at_300_k_microohm_cm": 2150.0, "at_other_broadenings_microohm_cm": {"0.05 eV": 16300.0, "0.2 eV": 1100.0, "0.4 eV": 753.0}, "notes_on_the_results": {"cautions": ["In this cell, the program found no broadening at which the conductivity is level at 300 K.", "Halving or doubling the broadening changes it by over a fifth, so it isn't converged."]}}, "density_of_states": {"method": "Our sums over the same levels, in r²SCAN without spin, by our plane-wave PAW DFT code, each broadened by exp(−x²/s²) with s = 0.15 eV, and counting both spins.", "known_error": "It wasn't checked against measurements. A measured Sommerfeld coefficient is larger than the bare one, by the electrons' coupling to vibrations and spins.", "at_the_fermi_level_per_ev_and_atom": 0.13}, "notes_on_the_results": {"caution": ["Some or all of this alloy's cells have partly unmixed, into domains about as wide as a cell. So the values can depend on the cell's size, and needn't be a uniform glass's."]}, "run_times": ["r²SCAN ground state and Kubo–Greenwood sums in our DFT code (100 atoms): 76 s on 16 vCPUs (AMD EPYC)."]}